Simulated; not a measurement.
{"formula": "Sr2VS4", "space_group": "Pnma", "property": "Bader charges", "method": {"name": "r²SCAN, with Bader's analysis of the density", "program": "our DFT code", "known_error": "In our tests on over 100 crystals, our DFT code's and VASP's mean charges of an element differed by 0.01 e in the median, and by about 0.3 e at most, in perchlorates, where our DFT code's match a calculation with all the electrons."}, "notes": ["Sites are numbered by element in the order of the structure's list, and are given only where an element's atoms differ by 0.05 e or more.", "A Bader charge is not an oxidation state: in a salt it's usually smaller, and in an alloy it also counts how the atoms share the space.", "Our own script averages the atoms' charges, and gives any maximum of the density on a bond between two like atoms of a non-metal or metalloid to those atoms.", "Electrons between the atoms, as in an electride, count as an atom's unless the density has a maximum there.", "The remaining notes are on the crystal's structure and ground state.", "Without a U, r²SCAN can turn an insulating sulfide or selenide with moments into a metal, as r²SCAN did GaV₄S₈ in our tests, though most such metals had no gap in HSE06 either.", "r²SCAN can give a metal moments that are too large, or that the real one lacks, and can choose the wrong order."], "values": {"mean_charges_e": {"Sr": 1.58, "V": 1.53, "S": -1.17}, "charges_of_unlike_sites_e": {"S1": -1.19, "S2": -1.2, "S3": -1.15}, "mean_basin_volumes_Å3": {"Sr": 19.6, "V": 10.0, "S": 30.9}}, "structure": {"cell": {"a": 8.629, "b": 6.606, "c": 12.123}, "sites": [["Sr", "4c", 0.0221, 0.25, 0.1742], ["Sr", "4c", 0.3756, 0.25, 0.9329], ["V", "4c", 0.2795, 0.25, 0.573], ["S", "4c", 0.0331, 0.25, 0.9161], ["S", "4c", 0.1907, 0.25, 0.4024], ["S", "8d", 0.1684, 0.508, 0.6518]], "relaxed_in": "r²SCAN", "starting_structure": "a calculated one from the Open Quantum Materials Database"}, "ground_state": {"method": "r²SCAN", "program": "our DFT code", "energy_above_hull_meV_per_atom": 75, "magnetic_order": "ferromagnetic"}, "notes_on_the_results": {"notes": ["The remaining notes are on the crystal's structure and ground state.", "The ground state's Fermi level lies about 0.4 eV above a gap of about 1.0 eV, with 4 electrons between them for every 28 atoms."]}, "run_times": {"this_property": ["Our DFT code, r²SCAN single point with Bader charges (28 atoms, 128 k-points, spin-polarised): 2.3 min on 16 vCPUs (Intel Xeon)."]}}